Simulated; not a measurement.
{"formula": "Sc4NBr3Cl2", "space_group": "C2/m", "property": "band gap", "method": {"name": "HSE06, without phonons or spin–orbit coupling", "program": "dft", "known_error": "In our tests HSE06 closed several narrow gaps, of up to 0.3 eV, and an optical one of 0.75 eV. A zero can also be false where the real crystal has a lower symmetry."}, "notes": ["The calculation keeps the crystal's symmetry, so it could miss a gap that needs orbitals or charges to order, or atoms to pair."], "caution": "The crystal's structure or ground state is in some doubt; see the notes after the results.", "structure": {"cell": {"a": 16.57, "b": 3.525, "c": 7.49, "beta": 102.17}, "sites": [["Sc", "4i", 0.132, 0, 0.0673], ["Sc", "4i", 0.5, 0, 0.1937], ["N", "2a", 0, 0, 0], ["Br", "2c", 0, 0, 0.5], ["Br", "4i", 0.331, 0, 0.1782], ["Cl", "4i", 0.3428, 0, 0.6807]], "relaxed_in": "r²SCAN", "starting_structure": "a calculated one from the Open Quantum Materials Database"}, "values": {"band_gap_eV": 0.0}, "ground_state": {"method": "r²SCAN", "program": "dft", "energy_above_hull_meV_per_atom": 39, "band_gap_eV": 0.0, "magnetic_order": "none"}, "notes_on_the_results": {"notes": ["The valence and conduction bands overlap, by at least 0.09 eV.", "The remaining notes are on the crystal's structure and ground state.", "The ground state's bands, in r²SCAN, touch or overlap only slightly, and that functional can close a real gap."]}, "run_times": {"this_property": ["HSE06 single point with band energies (10 atoms, 80 k-points, bands at 7 k-points): 14 s on 16 vCPUs (AMD EPYC)."]}}